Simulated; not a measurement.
{"formula": "SrGaSn", "space_group": "P6_3/mmc", "property": "Raman spectrum", "method": {"name": "harmonic modes at Γ, from force constants by perturbation theory in r²SCAN", "program": "The DFT code, with our own scripts for the modes and their symmetries", "known_error": "In our tests on 8 metals, half of 23 measured Raman lines were met within 2.1%, but three were 13 to 15% off."}, "notes": ["The lines' areas aren't calculated.", "The k-points can move a metal's low modes far: in our tests a denser mesh raised one by half in one metal, and made a large imaginary one real in another.", "The values leave out spin–orbit coupling."], "caution": "Some of these results are doubtful; see the notes after them.", "values": {"lines_allowed_by_symmetry": 7, "strongest_line_cm-1": null, "strongest_line_percent_of_area": null, "strongest_line_efficiency_1e-9_per_cm_per_sr": null, "total_efficiency_1e-9_per_cm_per_sr": null, "lines": [{"frequency_cm-1": 37, "symmetry": "E2g", "kinetic_energy_and_motion": "Sn 45%, Ga 33%, Sr 23%"}, {"frequency_cm-1": 70, "symmetry": "A1g", "kinetic_energy_and_motion": "Ga 53%, Sn 47%"}, {"frequency_cm-1": 77, "symmetry": "E1g", "kinetic_energy_and_motion": "Sn 70%, Ga 30%"}, {"frequency_cm-1": 127, "symmetry": "A1g", "kinetic_energy_and_motion": "Sn 53%, Ga 47%"}, {"frequency_cm-1": 129, "symmetry": "E2g", "kinetic_energy_and_motion": "Sr 67%, Sn 33%"}, {"frequency_cm-1": 193, "symmetry": "E1g", "kinetic_energy_and_motion": "Ga 70%, Sn 30%"}, {"frequency_cm-1": 198, "symmetry": "E2g", "kinetic_energy_and_motion": "Ga 67%, Sn 23%"}], "optical_modes_by_where_symmetry_allows_them": {"Raman": "2A1g + 2E1g + 3E2g", "infrared": "3A2u + 3E1u", "neither Raman nor infrared": "3B1g + 3B2u + 3E2u"}}, "structure": {"cell": {"a": 4.56, "c": 18.935}, "sites": [["Sr", "2a", 0, 0, 0], ["Sr", "2b", 0, 0, 0.25], ["Ga", "4f", "1/3", "2/3", 0.1607], ["Sn", "4f", "1/3", "2/3", 0.6164]], "relaxed_in": "r²SCAN", "starting_structure": "a measured one from the Crystallography Open Database"}, "ground_state": {"method": "r²SCAN", "program": "dft", "energy_above_hull_meV_per_atom": 0, "magnetic_order": "none"}, "notes_on_the_results": {"notes": ["In r²SCAN the crystal has no gap, so any laser would be in resonance.", "A separate calculation of its harmonic spectrum, by frozen waves, found no imaginary mode at its own wavevectors."]}, "run_times": {"this_property": ["r²SCAN DFPT Γ-point phonons with their ground state (12 atoms, 363 k-points): 13 min on 16 vCPUs (AMD EPYC)."]}}